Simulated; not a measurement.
{"formula": "Ce7Ni3", "space_group": "P6_3mc", "property": "the elastic constants, and the bulk, shear and Young's moduli", "method": {"name": "small strains, starting from the crystal as relaxed in BLYP", "program": "our DFT code", "run_in": "BLYP", "as_run": ["Our DFT code strained the relaxed crystal, in BLYP."], "in_general": "The cell is strained slightly along each independent direction, its atoms are relaxed, and the elastic constants are read from the stresses, in the ground state's own method and magnetic order. The moduli are Hill's means for a dense polycrystal at 0 K. They say how a perfect crystal gives at first, and nothing of when it yields or breaks. Our DFT code, VASP or ABINIT gives the forces and stresses, and our own scripts fit the constants to them. Outside our DFT code they also relax the atoms, and they correct VASP's stress for its cutoff."}, "notes": ["Our DFT code strained the relaxed crystal, in BLYP."], "structure": {"cell": {"a": 9.905, "c": 6.201}, "sites": [["Ce", "2b", "1/3", "2/3", 0], ["Ce", "6c", 0.1282, 0.8718, 0.1794], ["Ce", "6c", 0.4585, 0.5415, 0.4901], ["Ni", "6c", 0.1863, 0.8137, 0.7435]], "relaxed_in": "BLYP", "starting_structure": "a measured one from the Crystallography Open Database"}, "values": {"bulk_modulus_in_GPa": 33, "shear_modulus_in_GPa": 17, "Young's_modulus_in_GPa": 43}, "notes_on_the_results": {"notes": ["Elastic constants in GPa (atoms relaxed under strains of about 2%, x along a and y in the plane of a and b): C₁₁ = 55.7, C₁₂ = 24.6, C₁₃ = 20.2, C₃₃ = 59.1, C₄₄ = 16.2.", "A polycrystal, by Hill's mean: bulk modulus 33.4 GPa, shear modulus 16.6 GPa, Young's modulus 42.7 GPa, Poisson's ratio 0.29."]}, "run_times": {"this_calculation": ["Our DFT code, BLYP relaxation in a fixed cell for the elastic constants, 3 runs (20 atoms, 539 k-points, spin-polarised): from 18 min (5 steps) to 27 min (6 steps) on 16 vCPUs, summing to 67 min.", "Our DFT code, BLYP relaxation in a fixed cell for the elastic constants, 2 runs (20 atoms, 539 k-points, spin-polarised): 2.3 h (5 steps) and 3.9 h (6 steps) on 32 vCPUs (Intel Xeon).", "Our DFT code, BLYP relaxation in a fixed cell for the elastic constants, with its SCF unconverged (20 atoms, 539 k-points, spin-polarised): 35 min on 32 vCPUs (Intel Xeon).", "Together these used 234 vCPU-hours."]}}